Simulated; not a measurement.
{"formula": "FePd9Ag2", "space_group": "P4/mmm", "property": "electric field gradients and quadrupole couplings", "method": {"name": "r²SCAN", "program": "our DFT code", "known_error": "In our tests on 74 crystals, none a known magnet or with a U, 83 quadrupole couplings lay typically 10% from the measured ones, but small ones can be far off, and in four salts with nearly degenerate d orbitals Fe's Mössbauer splittings were mostly 1.6 to 3 times too large."}, "notes": ["The gradients are for atoms at rest. Vzz is the tensor's principal value of largest size. A coupling is the size of eQVzz/h, for the isotope's tabulated quadrupole moment Q (Stone, IAEA, INDC(NDS)-0833, 2021). A site's number counts its element's sites in the structure's order.", "The gradients are those of the magnetic state, whose order, uneven filling of the orbitals or slight distortion can give a site a gradient or an asymmetry that the structure's symmetry forbids. Where it makes a site's atoms differ, the largest is given. An NQR line leaves out the hyperfine field of that order, which would split it.", "The remaining notes are on the crystal's structure and ground state.", "r²SCAN puts the magnetic metals Cr, Fe and Co too low in energy beside many of their compounds, so one that has been made can seem unstable, most of all where that element is among its competing phases.", "r²SCAN can give a metal moments that are too large, or that the real one lacks, and can choose the wrong order."], "caution": "Some of these results are doubtful; see the notes after them.", "values": {"sites": {"Fe": {"Vzz_1e21_V_per_m2": -1.06, "asymmetry": 0.0}, "Pd1": {"Vzz_1e21_V_per_m2": -2.43, "asymmetry": 0.0, "Vzz_axis": "along c", "isotope": "105Pd", "quadrupole_coupling_size_MHz": 38.8, "highest_NQR_line_MHz": 11.6}, "Pd2": {"Vzz_1e21_V_per_m2": -1.67, "asymmetry": 0.77, "Vzz_axis": "along c", "isotope": "105Pd", "quadrupole_coupling_size_MHz": 26.7, "highest_NQR_line_MHz": 7.33}, "Pd3": {"Vzz_1e21_V_per_m2": 1.8, "asymmetry": 0.0, "Vzz_axis": "along c", "isotope": "105Pd", "quadrupole_coupling_size_MHz": 28.7, "highest_NQR_line_MHz": 8.6}, "Pd4": {"Vzz_1e21_V_per_m2": -1.68, "asymmetry": 0.31, "Vzz_axis": "at right angles to c", "isotope": "105Pd", "quadrupole_coupling_size_MHz": 26.8, "highest_NQR_line_MHz": 7.88}, "Ag": {"Vzz_1e21_V_per_m2": 0.68, "asymmetry": 0.0}}}, "structure": {"cell": {"a": 3.938, "c": 11.683}, "sites": [["Fe", "1a", 0, 0, 0], ["Pd", "1c", 0.5, 0.5, 0], ["Pd", "2e", 0, 0.5, 0.5], ["Pd", "2h", 0.5, 0.5, 0.3284], ["Pd", "4i", 0, 0.5, 0.1572], ["Ag", "2g", 0, 0, 0.33]], "relaxed_in": "r²SCAN", "starting_structure": "a calculated one from the Alexandria database"}, "ground_state": {"method": "r²SCAN", "program": "our DFT code", "energy_above_hull_meV_per_atom": 24, "magnetic_order": "ferromagnetic"}, "notes_on_the_results": {"notes": ["At Pd3, a coarser mesh of k-points changes the gradient by 6%.", "At Pd4, a coarser mesh of k-points changes the gradient by 6%.", "By Löwdin's projections, Pd1's d orbitals hold 9.32 electrons, and dxy + dx²−y² − (dxz + dyz)/2 − dz² is +0.02, with z along the axis of Vzz; Pd3's d orbitals hold 9.40 electrons, and dxy + dx²−y² − (dxz + dyz)/2 − dz² is +0.07, with z along the axis of Vzz; Pd4's d orbitals hold 9.36 electrons, and dxy + dx²−y² − (dxz + dyz)/2 − dz² is +0.03, with z along the axis of Vzz. These counts move charge from anions to cations, so they compare only between sites with like neighbours, and to about 0.03 electron. A positive imbalance makes Vzz more positive, but uneven p orbitals, which aren't counted, often outweigh it.", "The gradient at Pd1, Pd2, Pd3 and Pd4 is what is left of large parts that cancel. In our repeats of gradients over 0.3 × 10²¹ V/m² that passed our other checks, our DFT code's and VASP's sizes differed by over a quarter at 3 of 36 sites of Pd and 12 of 55 of Pt.", "At Fe and Ag, a coarser mesh of k-points may change the gradient by up to a quarter, or by 0.04 × 10²¹ V/m² where it is small."]}, "run_times": {"this_property": ["Our DFT code, r²SCAN single point with electric field gradients, 2 runs (12 atoms, spin-polarised): 40 s (486 k-points) and 53 s (1,014 k-points) on 16 vCPUs (AMD EPYC).", "Our DFT code, r²SCAN single point (12 atoms, 648 k-points, spin-polarised): 46 s on 16 vCPUs (AMD EPYC).", "Together these used 37 vCPU-minutes."]}}